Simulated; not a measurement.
{"material": "amorphous Sr₀.₈Hf₀.₂O₀.₇₃N₀.₃₁ on SiGe", "family": "amorphous insulators on silicon, germanium and other cubic channels", "design": {"channel": "SiGe", "host": "Sr", "guest": "Hf", "share": 0.2, "nitrogen": 0.3}, "what": "band alignment of amorphous Sr₀.₈Hf₀.₂O₀.₇₃N₀.₃₁ and SiGe(001), as the mean of 10 stacks", "method": "A stack is periodic, with two abrupt interfaces on SiGe(001), and has no native oxide, interlayer or hydrogen. No fixed charge is added. The insulator has just enough extra anions to take the electrons of the faces' cut bonds. The channel is an unstrained, ordered cell of eight atoms, and not a random alloy. The insulator was melted and quenched between the faces by the learned potential PET-MAD, with every mass set to 25 u, under restraints that keep the channel whole, its back bonds free of anions, the anions apart and the film unpolarised. Then r²SCAN relaxed it for up to about eight steps at one k-point, with the channel's inner planes held, and lined up the two sides by the potentials at their atoms. The insulator's edges are medians over 6 cells of the glass alone, which PET-MAD quenched and r²SCAN relaxed. They are from PBE0 with 1/ε∞ of exact exchange, in one snapshot of PET-MAD's zero-point and 300 K vibrations. The channel's edges are HSE06's at r²SCAN's lattice, with the valence edge raised as spin–orbit coupling raises r²SCAN's. The code is our DFT code, but for the channel's lattice and spin–orbit shift and the glass's ε∞, which are VASP's. VASP is version 6.6.1, in our patched build r9 for the channel, and our patched build r10 for the permittivity. Stacks and cells of the glass are tested by their structures, with limits of our own, and those that fail are left out of the means. A stack fails if no chain of bonds leads through its insulator, if it holds a molecule of N₂, or if it partly crystallised. A cell of the glass fails for either of the last two reasons, and also counts as partly crystallised if neighbouring cations' bond-order vectors q₆ overlap by over 0.5 on average. One with a bond between two anions is also run in r²SCAN on 2×2×2 k-points, and fails unless it has a gap of at least 0.5 eV there. Any that fail several tests are counted under only one. The method's own check against measurements was made without these tests. In 1 of the 6 cells of the glass that count, the relaxation stopped with a force of over 0.1 eV/Å left. The largest is 0.12 eV/Å. PET-MAD gives forces in two ways, as the gradient of its energy and by a quicker direct prediction, which needn't agree with it. The glass alone was quenched with the gradient. The stacks, and the glasses in the method's own check against measurements, were quenched with the direct forces. On average, the middles of the stacks' films are 96% as dense as the glass. In 7 of the 10 stacks that count, the film has a bond between two anions. In 5 of the 10 stacks that count, the potential bends inside the channel as if that had lost electrons to the film. The optical permittivity is from r²SCAN in VASP.", "check_against_measurements": {"summary": "This method failed its check, against internal photoemission from one group on 12 channels and photoemission from seven groups on silicon. Between channels, a change in the insulator's conduction edge over the channel's valence edge was 0.68 eV off (root mean square), where 0.5 was allowed and predicting no change gives 0.70. A change of insulator was 0.69 eV off for electrons, against 0.64, and 0.87 for holes, against 0.92. Without silica, both were about twice as far off as predicting no change. Against internal photoemission, the conduction edges of insulators other than silica lay 0.5 eV too low on silicon, on average, and 0.5 eV too high on germanium. Barriers for holes were 0.7 eV too high on average, and Al₂O₃'s and HfO₂'s on silicon 0.9 to 2.3 eV too high. Nine of the alloy channels weren't compared, SiGe among them. The channel's gap, which the barrier for electrons subtracts, is unchecked, as are the density, the permittivity and the bonds.", "properties": {}}, "caveats": ["The potential feels no long-range field, and it sets where the ions near the interface end up, and so the interface's dipole. Melting eight pairs again in r²SCAN moved their mean barriers by up to 0.7 eV, and the standard errors leave that out.", "A stack has a gap if r²SCAN gives it over 0.3 eV at its one k-point. The others are averaged in, and the mean is unsound if they are the majority.", "By our own rule, a cell is partly crystallised if its cations' strongest Bragg peak is over half a perfect crystal's. Glassy ones have 0.15 to 0.4 of it, and some lie between.", "The hybrid's gaps of these glasses can miss those of real films by about 2 eV either way. Silica's is 9.9 eV against a measured 8.9 (Afanas'ev and Stesmans, 2000)."], "percent_of_stacks_with_a_gap": 30.0, "channel_gap_ev": 0.881, "values": {"electron_barrier_ev": null, "hole_barrier_ev": null, "insulator_gap_ev": 2.934, "density_g_cm3": 5.16, "optical_permittivity": 3.971}, "standard_errors_of_sampling": {"electron_barrier_ev": null, "hole_barrier_ev": null, "insulator_gap_ev": 0.122, "density_g_cm3": 0.064, "optical_permittivity": 0.022}, "standard_deviation_between_stacks_ev": null, "with_the_glass_edges_from": {"r2scan": {"electron_barrier_ev": null, "hole_barrier_ev": null}, "hse06": {"electron_barrier_ev": null, "hole_barrier_ev": null}, "dielectric_dependent_pbe0_at_rest": {"electron_barrier_ev": null, "hole_barrier_ev": null}}, "tests_of_the_structures": {"stacks": {"calculated": 10, "passed": 10}, "cells_of_the_glass": {"calculated": 6, "passed": 6}}, "definitions": "The barrier for holes is the channel's valence edge less the insulator's, and that for electrons is the insulator's conduction edge less the channel's. By our own rule, the glass's valence edge passes over one filled level for every 20 anions, which in oxides usually puts it 0.2 to 0.7 eV under the highest, and with nitrogen can put it further. Its conduction edge passes over up to as many empty levels that are spread over fewer than ten atoms.", "notes_on_the_results": {"why_null": "Most of this design's stacks have no gap, so charge can cross their interfaces and pin the line-up. The mean barriers are left null, as are those of each stack with no gap. Values of electron_barrier_ev, hole_barrier_ev and standard_deviation_between_stacks_ev that aren't known to be sound are left out."}, "run_times": ["r²SCAN and HSE06 on the channel's crystal in our DFT code (8 atoms): 40 s on 16 vCPUs (AMD EPYC).", "melt and quench of the insulator on the channel with PET-MAD, 10 runs (223 atoms): 496 to 1,377 s each on 16 vCPUs (AMD EPYC, Intel Xeon).", "r²SCAN relaxation of the stack in our DFT code, 10 runs (223 atoms): 340 to 1,038 s each on 16 vCPUs (AMD EPYC, Intel Xeon).", "melt, quench and vibrations of the glass with PET-MAD, on its energy's gradient, 6 runs (102 atoms): 2,500 to 3,057 s each on 4 vCPUs (AMD EPYC).", "r²SCAN relaxation of the glass in our DFT code, 6 runs (102 atoms): 167 to 1,111 s each on 16 vCPUs (AMD EPYC, Intel Xeon).", "levels of the glass in our DFT code, once with HSE06 and twice with dielectric-dependent PBE0, 6 runs (102 atoms): 448 to 705 s each on 16 vCPUs (AMD EPYC, Intel Xeon)."]}